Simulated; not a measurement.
{"formula": "Ti2PdIn", "space_group": "P4/mmm", "property": "plasma frequency and Fermi velocity", "method": {"name": "r²SCAN", "program": "The DFT code and BoltzTraP2 26.3.1", "known_error": "In our tests on 28 metals, its plasma frequencies missed the measured ones by 13% in the median and were mostly too high, most of all in the magnets Fe and FeSn, at 1.7 and 2.6 times the measured."}, "notes": ["BoltzTraP2 interpolated the bands from 360 irreducible k-points. The sums over the Fermi surface are at 300 K, without spin–orbit coupling. The plasma frequency is Drude's, unscreened. All electrons are taken to have one mean free path λ, which isn't calculated. Correlations that make electrons heavier are left out.", "These are the figures of the magnetic order that is given, and can change much with that order.", "The remaining notes are on the crystal's structure and ground state.", "r²SCAN can give a metal moments that are too large, or that the real one lacks, and can choose the wrong order."], "caution": "The crystal's structure or ground state is in some doubt; see the notes after the results.", "values": {"plasma_frequency_eV": 4.21, "rms_fermi_velocity_1e5_m_per_s": 4.23, "resistivity_times_mean_free_path_1e-16_ohm_m2": 12.6, "lowest_plasma_frequency_eV": 3.63, "highest_plasma_frequency_eV": 4.47, "resistivity_times_mean_free_path_along_best_axis_1e-16_ohm_m2": 10.9, "resistivity_times_mean_free_path_along_worst_axis_1e-16_ohm_m2": 18.2}, "structure": {"cell": {"a": 4.038, "c": 4.229}, "sites": [["Ti", "2e", 0, 0.5, 0.5], ["Pd", "1a", 0, 0, 0], ["In", "1c", 0.5, 0.5, 0]], "relaxed_in": "r²SCAN", "starting_structure": "a calculated one from the Alexandria database"}, "ground_state": {"method": "r²SCAN", "program": "dft", "energy_above_hull_meV_per_atom": 11, "magnetic_order": "antiferromagnetic", "kind_of_order_is_decided_in_this_method": false}, "notes_on_the_results": {"notes": ["The plasma frequency is 4.47 eV in the ab plane and 3.63 along c, with a root mean square of 4.21. On their own k-mesh, these sums have 0.65 states per eV and atom at the Fermi level.", "The resistivity times λ is 10.9 × 10⁻¹⁶ Ω m² in the ab plane and 18.2 along c, with a harmonic mean of 12.6.", "The remaining notes are on the crystal's structure and ground state.", "The magnetic order is undecided, since the lowest states are too close to rank with confidence."]}, "run_times": {"this_property": ["r²SCAN single point with band energies, 5 runs (8 atoms, 1,728 k-points, spin-polarised): from 24 s (bands at 65 k-points) to 39 s (bands at 320 k-points) on 16 vCPUs (AMD EPYC), summing to 2.6 min.", "BoltzTraP2, band interpolation and Boltzmann transport, 3 runs (8 atoms, 16 bands): from 6 s (65 irreducible k-points) to 7 s (360 irreducible k-points) on 4 vCPUs (Intel Xeon), summing to 20 s.", "Together these used 43 vCPU-minutes."]}}